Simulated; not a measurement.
{"formula": "ScOs2", "space_group": "P6_3/mmc", "property": "an error bar on a formation energy", "method": {"name": "BEEF-vdW's ensemble, starting from the crystal as relaxed in r²SCAN", "program": "VASP 6.6.1", "settings": {"compare": "elements"}, "run_in": "BEEF-vdW", "as_run": ["Energies in BEEF-vdW, by VASP. Each spread is one standard deviation over its ensemble of functionals, with the structures and densities held.", "The crystal was relaxed again in BEEF-vdW, without spin, as its ground state had no moments, and its volume grew by 1.9%."], "by_quantity": ["formation energy: BEEF-vdW, with its ensemble's spread"], "in_general": "The crystal, its elements and competing phases are relaxed in BEEF-vdW, which has an ensemble of variants (Wellendorff et al., 2012). All variants are GGAs with the same dispersion, so their spread misses shared errors. Of our 124 nonmagnetic compounds, 65% had a measured enthalpy within one spread. BEEF-vdW's formation enthalpies averaged 0.18 eV per atom too shallow for insulators, 0.12 for carbides, nitrides and borides, and about right for intermetallics. VASP gives the energies, their parts, forces and stresses, and ASE makes the ensemble's members from the parts. Our own scripts step the structures to their minima, take differences between phases, and work out the members' spread and shares."}, "notes": ["Energies in BEEF-vdW, by VASP. Each spread is one standard deviation over its ensemble of functionals, with the structures and densities held.", "It wasn't set against any competing phase."], "values": {"formation_energy_in_BEEF-vdW_in_eV_per_atom": -0.362, "spread_of_the_formation_energy_over_BEEF-vdW's_ensemble_in_eV_per_atom": 0.121}, "structure": {"cell": {"a": 5.185, "c": 8.512}, "sites": [["Sc", "4f", "1/3", "2/3", 0.0671], ["Os", "2a", 0, 0, 0], ["Os", "6h", 0.8265, 0.653, 0.25]], "relaxed_in": "r²SCAN", "starting_structure": "a calculated one from the Materials Project"}, "notes_on_the_results": {"notes": ["The crystal was relaxed again in BEEF-vdW, without spin, as its ground state had no moments, and its volume grew by 1.9%.", "Formation energy: −0.362 eV per atom, with a spread of 0.121, from hcp Sc (space group P6_3/mmc, ferromagnetic in BEEF-vdW, unlike the real metal) and hcp Os (space group P6_3/mmc)."], "on_the_method": {"uncertainty_of_the_calculation": {"formation energy": "0.12 eV per atom"}}}, "run_times": {"this_calculation": ["VASP, BEEF-vdW single point, 2 runs (12 atoms): 51 s (48 k-points, light settings) and 2.6 min (320 k-points) on 16 vCPUs (AMD EPYC).", "The learned potential PET-OMat, finite-difference Hessian to precondition DFT's relaxation, 2 runs (12 atoms): 9 to 10 s each on 4 vCPUs (AMD EPYC).", "VASP, BEEF-vdW relaxation, 2 runs (12 atoms): 3.4 min (144 k-points, 4 steps) and 4.1 min (320 k-points, 3 steps) on 16 vCPUs (Intel Xeon).", "VASP, BEEF-vdW single point with its error ensemble, 3 runs: from 30 s (2 atoms, 4,332 k-points) to 3.2 min (12 atoms, 320 k-points) on 16 vCPUs, summing to 5.3 min.", "Together these used 4.4 vCPU-hours."]}}